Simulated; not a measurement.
{"formula": "NiAu3", "space_group": "P4/mmm", "property": "plasma frequency and Fermi velocity", "method": {"name": "r²SCAN", "program": "The DFT code and BoltzTraP2 26.3.1", "known_error": "In our tests on 28 metals, its plasma frequencies missed the measured ones by 13% in the median and were mostly too high, most of all in the magnets Fe and FeSn, at 1.7 and 2.6 times the measured."}, "notes": ["BoltzTraP2 interpolated the bands from 2669 irreducible k-points. The sums over the Fermi surface are at 300 K, without spin–orbit coupling. The plasma frequency is Drude's, unscreened. All electrons are taken to have one mean free path λ, which isn't calculated. Correlations that make electrons heavier are left out.", "These are the figures of the magnetic order that is given, and can change much with that order."], "caution": "The crystal's structure or ground state is in some doubt; see the notes after the results.", "structure": {"cell": {"a": 2.933, "c": 7.307}, "sites": [["Ni", "1a", 0, 0, 0], ["Au", "1b", 0, 0, 0.5], ["Au", "2h", 0.5, 0.5, 0.2206]], "relaxed_in": "r²SCAN", "starting_structure": "a calculated one from the Alexandria database"}, "values": {"plasma_frequency_eV": 3.38, "rms_fermi_velocity_1e5_m_per_s": 5.9, "resistivity_times_mean_free_path_1e-16_ohm_m2": 29.1, "lowest_plasma_frequency_eV": 3.03, "highest_plasma_frequency_eV": 3.54, "resistivity_times_mean_free_path_along_best_axis_1e-16_ohm_m2": 25.4, "resistivity_times_mean_free_path_along_worst_axis_1e-16_ohm_m2": 41.1}, "ground_state": {"method": "r²SCAN", "program": "dft", "energy_above_hull_meV_per_atom": 54, "magnetic_order": "antiferromagnetic"}, "notes_on_the_results": {"notes": ["The plasma frequency is 3.54 eV in the ab plane and 3.03 along c, with a root mean square of 3.38. On their own k-mesh, these sums have 0.20 states per eV and atom at the Fermi level.", "The resistivity times λ is 25.4 × 10⁻¹⁶ Ω m² in the ab plane and 41.1 along c, with a harmonic mean of 29.1.", "The remaining notes are on the crystal's structure and ground state.", "Learned potentials relaxed some other structures of this formula and put them higher, and DFT didn't calculate them, so one may still be lower.", "Only some starts reach its moments, and DFT often gives such a metal moments that the real one lacks, so this one's may not be real."]}, "run_times": {"this_property": ["r²SCAN single point with band energies, 14 runs (8 atoms, 1,728 k-points, spin-polarised): from 15 s (bands at 65 k-points) to 50 s (bands at 534 k-points) on 16 vCPUs (AMD EPYC), summing to 9.3 min.", "BoltzTraP2, band interpolation and Boltzmann transport, 5 runs (8 atoms, 18 bands): from 21 s (65 irreducible k-points) to 89 s (2,669 irreducible k-points) on 4 vCPUs (AMD EPYC), summing to 3.5 min.", "Together these used 2.7 vCPU-hours."]}}